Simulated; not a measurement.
{"formula": "CaCu2O4", "space_group": "I4_1/a", "property": "spin–orbit splittings at the band edges", "method": {"name": "r²SCAN with spin–orbit coupling", "program": "dft", "known_error": "In our tests on 11 semiconductors with no atom heavier than tellurium, r²SCAN's split-off energies were typically 5% under the measured ones (in Carrier and Wei, arXiv:cond-mat/0403409), while its gaps are usually too narrow, and its spin splittings have had only one test against measurement (Sakano et al., arXiv:1205.3005)."}, "notes": ["The bands, and so the gap, were made self-consistent with spin–orbit coupling, with no atom moved.", "The crystal has an inversion, which with time reversal keeps every level twofold, so no band's spins are split.", "Coordinates of k are in the reciprocal axes of the conventional cell.", "The remaining notes are on the crystal's structure and ground state.", "In our tests on oxides and fluorides of Cu or Ag that is beyond divalent, the gap in r²SCAN was typically 45 to 65% narrower than HSE06's, which may itself be too wide."], "caution": "The crystal's structure or ground state is in some doubt; see the notes after the results.", "structure": {"origin_choice": 2, "cell": {"a": 5.705, "c": 9.392}, "sites": [["Ca", "4a", 0, 0.25, 0.125], ["Cu", "8d", 0, 0, 0.5], ["O", "16f", 0.1423, 0.0247, 0.3257]], "relaxed_in": "r²SCAN", "starting_structure": "a calculated one from the Materials Project"}, "values": {"r²SCAN_gap_without_the_coupling_eV": 0.97, "r²SCAN_gap_with_the_coupling_eV": 0.97, "valence_top_at": "near k = (0.13, 0.43, 0.01)", "conduction_bottom_at": "Γ", "valence_spin_splitting_meV": 0, "valence_spin_splitting_coefficient_α_eV_Å": 0, "conduction_spin_splitting_meV": 0, "conduction_spin_splitting_coefficient_α_eV_Å": 0}, "ground_state": {"method": "r²SCAN", "program": "dft", "energy_above_hull_meV_per_atom": 0, "magnetic_order": "none"}, "notes_on_the_results": {"notes": ["Without the coupling, neither edge is a threefold level that lies clear of the other bands, so no split-off energy is given.", "The remaining notes are on the crystal's structure and ground state.", "Learned potentials relaxed some other structures of this formula and put them higher, and DFT didn't calculate them, so one may still be lower."]}, "run_times": {"this_property": ["r²SCAN+SOC single point with band energies (14 atoms, 5×5×5 k-mesh, with a search for the band edges): 96 s on 16 vCPUs (AMD EPYC)."]}}